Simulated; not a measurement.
{"formula": "Tl2O", "space_group": "R-3m", "property": "relaxed structure and ground state", "method": {"name": "AM05", "program": "VASP 6.6.1", "in_general": "The crystal is relaxed with density functional theory in VASP, a plane-wave PAW code, using AM05, a GGA functional, with spin. DFT starts from a learned potential's guess (PET-MAD or PET-OMat) where that lies near the starting structure, and from the starting structure too where the guess goes far. A few collinear magnetic orders are tried wherever a moment survives, and the relaxation keeps the starting symmetry unless such an order lowers it. All this is at 0 K, for perfectly ordered crystals, without zero-point energy, spin–orbit coupling, a Hubbard U or long-range dispersion forces. VASP gives the energies, forces and stresses, and our own optimiser moves the atoms and the cell, with the stress corrected for the finite cutoff.", "caveats": ["Spin–orbit coupling, which is left out, may narrow or close this gap. In our tests on 202 insulators with thallium, pooled over methods from PBE and r²SCAN to hybrids and G₀W₀, it took 0.15 eV off the gap in the median, and up to 1.0."]}, "values": {"volume_Å3_per_atom": 23.32, "density_g_per_cm3": 10.08, "band_gap_eV": 0.58, "least_direct_gap_eV": 0.61, "magnetic_order": "none"}, "structure": {"cell": {"a": 3.532, "c": 38.844}, "sites": [["Tl", "6c", 0, 0, 0.1217], ["Tl", "6c", 0, 0, 0.289], ["O", "6c", 0, 0, 0.4164]], "relaxed_in": "AM05", "starting_structure": "a measured one from the Crystallography Open Database", "before_relaxation": {"space_group": "R-3m", "cell": {"a": 3.516, "c": 37.84}, "sites": [["Tl", "6c", 0, 0, 0.123], ["Tl", "6c", 0, 0, 0.29], ["O", "6c", 0, 0, 0.417]]}}, "measured": ["Measured at an unlisted temperature: a = 3.516 Å and c = 37.840 Å (Sabrowsky, Zeitschrift für anorganische und allgemeine Chemie 381, 266, 1971; COD 1528007). The relaxed volume is 3.6% larger. In the measured cell, the relaxed fractional coordinates put every atom within 0.05 Å of its measured place."], "notes_on_the_results": {"notes": ["Relaxed Tl₂O: space group R-3m, 6 atoms in the primitive cell, 23.32 Å³ per atom, 10.08 g/cm³", "Neighbours: Tl1 has 3 O at 2.53 Å [TlO₃ trigonal pyramid]. Tl2 has 3 O at 2.53 Å [TlO₃ trigonal pyramid]. O has 6 Tl at 2.53 Å [OTl₆ octahedron]. The shortest Tl–Tl distance is 3.53 Å.", "The strongest bonds, judged by their lengths, form layers, and the shortest contact between those is Tl–Tl at 4.00 Å.", "Elemental O couldn't be calculated in AM05, so there is no formation energy.", "Magnetism: no moments survive from a start with parallel spins.", "Band gap (AM05): 0.58 eV, indirect, from a point near k = (0.06, 0.06, 0) to the zone-boundary point k = (0.5, 0, 0.5). The least direct gap is 0.61 eV, at Γ. Spin–orbit coupling, which is left out, may narrow or close this gap. In our tests on 202 insulators with thallium, pooled over methods from PBE and r²SCAN to hybrids and G₀W₀, it took 0.15 eV off the gap in the median, and up to 1.0. Here k is in the reciprocal axes of the conventional cell."]}, "run_times": {"this_calculation": ["VASP, AM05 single point (6 atoms, 49 k-points, spin-polarised, light settings): 27 s on 16 vCPUs (AMD EPYC).", "The learned potential PET-OMat, finite-difference Hessian to precondition DFT's relaxation, 2 runs (6 atoms): 10 s each on 4 vCPUs (AMD EPYC).", "VASP, AM05 relaxation, 2 runs (6 atoms): 1.9 min (169 k-points, 3 steps) and 1.9 min (100 k-points, 4 steps) on 16 vCPUs (AMD EPYC).", "VASP, AM05 single point with band energies (6 atoms, 169 k-points, bands at 210 k-points): 70 s on 16 vCPUs (AMD EPYC).", "Together these used 88 vCPU-minutes."]}}